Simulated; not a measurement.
{"formula": "SrPu2S4", "space_group": "Cmcm", "property": "band gap", "method": {"name": "HSE06, without phonons or spin–orbit coupling", "program": "dft", "known_error": "We have no test on such magnets, and in our tests on four magnetic dioxides of actinides HSE06 missed the measured gap by 0.3 eV on average."}, "notes": ["Whether the gap is direct is judged in the zone of the magnetic cell, which is twice as large as the crystal's primitive cell and folds its bands.", "HSE06 with spin–orbit coupling isn't set up here for magnets.", "Spin–orbit coupling, which is left out, splits a partly filled f shell, and may change this gap markedly.", "The remaining notes are on the crystal's structure and ground state.", "A partly filled 5f shell has several states in r²SCAN, and a calculation can end in one that is up to 0.1 eV per atom above the lowest, with another gap and another ranking of the magnetic orders.", "r²SCAN puts the filled 5f levels of plutonium too high and the empty ones too low, so the real gap may be much wider than r²SCAN's.", "The ground state's band edges weren't searched for again with spin–orbit coupling, so its gap with that may be too wide. The ground state's two gaps alone don't show whether spin–orbit coupling has inverted the bands.", "r²SCAN+rVV10 can choose the wrong magnetic order, or give one to a crystal that really has none."], "caution": "Some of these results are doubtful; see the notes after them.", "structure": {"cell": {"a": 4.016, "b": 13.484, "c": 13.3}, "sites": [["Sr", "4c", 0, 0.116, 0.25], ["Pu", "8f", 0, 0.3682, 0.0682], ["S", "4a", 0, 0, 0], ["S", "4c", 0, 0.4602, 0.25], ["S", "8f", 0, 0.2675, 0.6159]], "relaxed_in": "r²SCAN+rVV10", "starting_structure": "a calculated one from the Alexandria database"}, "values": {"band_gap_eV": 1.71, "gap_type": "indirect, but nearly direct", "least_direct_gap_eV": 1.74, "band_gap_with_spin_orbit_eV": null}, "ground_state": {"method": "r²SCAN+rVV10", "program": "dft", "energy_above_hull_meV_per_atom": 49, "band_gap_eV": 0.41, "band_gap_with_spin_orbit_eV": 0.21, "magnetic_order": "antiferromagnetic"}, "notes_on_the_results": {"notes": ["HSE06's state is the lower of two that were found with the d or f orbitals filled differently, by 3 meV per atom.", "The remaining notes are on the crystal's structure and ground state.", "The ground state's moments on plutonium are the spins alone, without the orbital moments that spin–orbit coupling brings. The real moments on plutonium, and their order, may be quite different, or they may vanish.", "Against the structure on which the magnetic orders were first compared, the lowest one's relaxation strains the crystal by up to 1.6% and shifts atoms by up to 0.07 Å."]}, "run_times": {"this_property": ["HSE06 single point with band energies, 2 runs (28 atoms, 12 k-points, bands at 5 k-points, spin-polarised): 21 to 46 min each on 32 vCPUs (Intel Xeon).", "PBEsol+U single point, 2 runs (28 atoms, 4 k-points, spin-polarised): 73 to 92 s each on 4 vCPUs (Intel Xeon).", "PBEsol+U search for the lowest filling of the orbitals (28 atoms, 4 k-points, spin-polarised, light settings): 11 min on 4 vCPUs (Intel Xeon).", "Together these used 36 vCPU-hours."]}}